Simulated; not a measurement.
{"series": "Knocking Mo, kicked with any ligands of its own, off a monolayer of MoS₂, along the normal, after a modification (added H)", "what_changes": "the coverage, and with it the site", "about": "These values are gathered from the members' own records, and the series may have further members that aren't given here. A pair of members is compared in the methods that have both. The methods disagree on it if two put it in opposite orders, each by more than any stated margin, and it's otherwise too close to tell if one is within that margin. Signs are counted likewise. A percentage is null where the mean size is within the margin. Agreement between methods doesn't show that they're right.", "quantities": [{"quantity": "the least kick that takes it off, in eV", "methods_and_checks": [{"for": ["none: Mo from atom 29, with 6 bonds to S"], "about": "Molecular dynamics in r²SCAN in VASP, on few k-points, with each threshold found to within 3%. Where surfaces are compared, each has one site, chosen for its few bonds to the host, and beside a foreign atom if any is. It needn't be the easiest site. A group's atoms all get the same velocity, and the threshold for a recoil of just one of them could be quite different. A sample was searched again in other functionals. Three thresholds in r²SCAN were checked against electron-beam damage. A threshold's largest part is the energy to free an atom, which was checked by 24 elements' cohesive energies, without zero-point or spin–orbit terms. In r²SCAN those are a mean of 0.36 eV (6%) off, and the differences between elements 0.51 eV (25%), of which 94% have the right sign. Those differences miss the mark of 20% that was set beforehand. The three thresholds meet theirs, which counts as a pass for a compound's bare sheet, though only one of them is such a sheet."}, {"for": ["4 in the cell, or 2.9 per nm²: Mo from atom 29, with 7 bonds to H and S", "8 in the cell, or 5.7 per nm²: Mo from atom 24, with 8 bonds to H and S"], "about": "Molecular dynamics in r²SCAN in VASP, on few k-points, with each threshold found to within 3%. Where surfaces are compared, each has one site, chosen for its few bonds to the host, and beside a foreign atom if any is. It needn't be the easiest site. A group's atoms all get the same velocity, and the threshold for a recoil of just one of them could be quite different. A sample was searched again in other functionals. Three thresholds in r²SCAN were checked against electron-beam damage. A threshold's largest part is the energy to free an atom, which was checked by 24 elements' cohesive energies, without zero-point or spin–orbit terms. In r²SCAN those are a mean of 0.36 eV (6%) off, and the differences between elements 0.51 eV (25%), of which 94% have the right sign. The three thresholds meet the marks that were set beforehand, and those differences miss theirs, of 20%. Neither check has a surface of this sort, so it's unchecked."}], "members": [{"member": "none: Mo from atom 29, with 6 bonds to S", "note": "It probably has to squeeze past another atom.", "r²SCAN": 20.4}, {"member": "4 in the cell, or 2.9 per nm²: Mo from atom 29, with 7 bonds to H and S", "note": "It probably has to squeeze past another atom.", "r²SCAN": 17.6}, {"member": "8 in the cell, or 5.7 per nm²: Mo from atom 24, with 8 bonds to H and S", "note": "MoH leaves. It probably has to squeeze past another atom. Its own record lists doubts.", "r²SCAN": 10.4}]}, {"quantity": "the frozen removal energy, in eV", "methods_and_checks": ["In VASP, on few k-points. The energy to take the kicked atoms far away with every atom frozen, theirs and the slab's, as single points on the r²SCAN structure. The slab and the free atoms are each neutral, and each the lowest that a few starting spins led to. The other methods start from r²SCAN's electronic states, and only rVV10 has long-range dispersion. Nothing relaxes, so it's more than a desorption energy. It can't be measured."], "members": [{"member": "none: Mo from atom 29, with 6 bonds to S", "r²SCAN": 13.7, "r²SCAN+rVV10": 14.03, "PBEsol": 15.32, "RPBE": 13.22, "HSE06": 13.87}, {"member": "4 in the cell, or 2.9 per nm²: Mo from atom 29, with 7 bonds to H and S", "r²SCAN": 11.3, "r²SCAN+rVV10": 11.63, "PBEsol": 12.91, "RPBE": 10.82, "HSE06": 11.29}, {"member": "8 in the cell, or 5.7 per nm²: Mo from atom 24, with 8 bonds to H and S", "note": "Its own record lists doubts.", "r²SCAN": 9.42, "r²SCAN+rVV10": 9.74, "PBEsol": 11.1, "RPBE": 9.15, "HSE06": 9.2}], "agreement": {"margin": 0.1, "all methods": {"on_each_member's_sign": {"agree": 3, "disagree": 0}, "on_each_pair's_order": {"agree": 3, "disagree": 0}}, "r²SCAN+rVV10 against r²SCAN": {"on_each_member's_sign": {"agree": 3, "disagree": 0}, "on_each_pair's_order": {"agree": 3, "disagree": 0}, "mean_difference": 0.327, "mean_absolute_difference_as_percent_of_the_mean_size": 2.8, "mean_absolute_difference_in_changes_between_members_as_percent_of_their_mean_size": 0.2}, "PBEsol against r²SCAN": {"on_each_member's_sign": {"agree": 3, "disagree": 0}, "on_each_pair's_order": {"agree": 3, "disagree": 0}, "mean_difference": 1.64, "mean_absolute_difference_as_percent_of_the_mean_size": 14.3, "mean_absolute_difference_in_changes_between_members_as_percent_of_their_mean_size": 1.6}, "RPBE against r²SCAN": {"on_each_member's_sign": {"agree": 3, "disagree": 0}, "on_each_pair's_order": {"agree": 3, "disagree": 0}, "mean_difference": -0.41, "mean_absolute_difference_as_percent_of_the_mean_size": 3.6, "mean_absolute_difference_in_changes_between_members_as_percent_of_their_mean_size": 4.9}, "HSE06 against r²SCAN": {"on_each_member's_sign": {"agree": 3, "disagree": 0}, "on_each_pair's_order": {"agree": 3, "disagree": 0}, "mean_difference": -0.02, "mean_absolute_difference_as_percent_of_the_mean_size": 1.2, "mean_absolute_difference_in_changes_between_members_as_percent_of_their_mean_size": 9.1}}}]}